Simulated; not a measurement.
{"formula": "CaZn2GaAl", "space_group": "Imm2", "property": "electric field gradients and quadrupole couplings", "method": {"name": "r²SCAN", "program": "dft", "known_error": "In our tests on 74 crystals, 83 quadrupole couplings of various elements lay typically 10% from the measured ones, and within 25% four times in five, though small ones can be far off."}, "notes": ["The gradients are for atoms at rest. Vzz is the tensor's principal value of largest size. A coupling is the size of eQVzz/h, for the isotope's tabulated quadrupole moment Q (Stone, IAEA, INDC(NDS)-0833, 2021). A site's number counts its element's sites in the structure's order."], "caution": "Some of these results are doubtful; see the notes after them.", "structure": {"cell": {"a": 4.106, "b": 4.123, "c": 11.138}, "sites": [["Ca", "2a", 0, 0, 0], ["Zn", "2a", 0, 0, 0.3879], ["Zn", "2b", 0, 0.5, 0.7496], ["Ga", "2a", 0, 0, 0.6097], ["Al", "2b", 0, 0.5, 0.2505]], "relaxed_in": "r²SCAN", "starting_structure": "a calculated one from the Alexandria database"}, "values": {"sites": {"Ca": {"Vzz_1e21_V_per_m2": 1.18, "asymmetry": 0.03, "isotope": "43Ca", "quadrupole_coupling_size_MHz": 1.16, "highest_NQR_line_MHz": 0.249}, "Zn1": {"Vzz_1e21_V_per_m2": -2.58, "asymmetry": 0.5, "isotope": "67Zn", "quadrupole_coupling_size_MHz": 7.6, "highest_NQR_line_MHz": 2.18}, "Zn2": {"Vzz_1e21_V_per_m2": -1.59, "asymmetry": 0.7, "isotope": "67Zn", "quadrupole_coupling_size_MHz": 4.68, "highest_NQR_line_MHz": 1.3}, "Ga": {"Vzz_1e21_V_per_m2": 2.48, "asymmetry": 0.48, "isotope": "69Ga", "quadrupole_coupling_size_MHz": 10.3, "highest_NQR_line_MHz": 5.32}, "Al": {"Vzz_1e21_V_per_m2": -1.23, "asymmetry": 0.33, "Vzz_axis": "along c", "isotope": "27Al", "quadrupole_coupling_size_MHz": 4.35, "highest_NQR_line_MHz": 1.28}}}, "ground_state": {"method": "r²SCAN", "program": "dft", "energy_above_hull_meV_per_atom": 5, "magnetic_order": "none"}, "notes_on_the_results": {"notes": ["By Löwdin's projections, Al's p orbital along the axis of Vzz holds 0.95 electrons, and the two across it 0.91 each on average. These counts move charge from anions to cations, so they compare only between sites with like neighbours, and to about 0.03 electron. In our tests an imbalance of under 0.2 electron followed the gradient poorly.", "At Ca, Zn1, Zn2 and Ga, a coarser mesh of k-points may change the gradient by up to a quarter, or by 0.04 × 10²¹ V/m² where it is small."]}, "run_times": {"this_property": ["r²SCAN single point with electric field gradients (5 atoms, 4,000 k-points): 20 s on 16 vCPUs (AMD EPYC).", "r²SCAN single point with electric field gradients (5 atoms, 1,944 k-points): 39 s on 4 vCPUs (AMD EPYC).", "r²SCAN single point (5 atoms, 864 k-points): 26 s on 4 vCPUs (AMD EPYC).", "Together these used 9.7 vCPU-minutes."]}}